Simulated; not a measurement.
{"formula": "Na2Pd(NO3)4", "space_group": "P2_1/c", "property": "effective masses", "method": {"name": "r²SCAN without spin–orbit coupling or phonons, as the bare bands' conductivity masses, averaged over each edge's carriers at 300 K", "program": "The DFT code and BoltzTraP2 26.3.1"}, "notes": ["A carrier's mass is the harmonic mean over directions.", "The distance to the next band is the least at one k-point, among the states within 0.1 eV of the edge.", "A density-of-states mass gives the effective density of states at 300 K, and can lie under the conductivity mass where a band isn't parabolic.", "Values are capped at 50 mₑ. A heavier mass is only rough, and the interpolation's noise can make it far too light.", "Coordinates of k are in the reciprocal axes of the conventional cell.", "The remaining notes are on the crystal's structure and ground state.", "In our tests on compounds of Rh, Ir, Pd, Pt or Au with oxygen or a halogen, the gap in r²SCAN was typically 30 to 50% narrower than HSE06's, which may itself be too wide."], "caution": "Some of these results are doubtful; see the notes after them.", "values": {"electron_mass_mₑ": "over 50", "electron_masses_by_direction_mₑ": {"at 2° from a": 41, "at 2° from the normal to the ab plane": "over 50", "along b": "over 50"}, "electron_density_of_states_mass_mₑ": 23, "effective_density_of_conduction_states_at_300_K_per_cm3": 2.7e+21, "conduction_bottom_at": "zone-boundary point k = (0.5, 0, 0)", "distance_to_the_next_conduction_band_eV": 0.0, "hole_mass_mₑ": "over 50", "hole_masses_by_direction_mₑ": {"along c": "over 50", "along b": "over 50", "normal to the bc plane": "over 50"}, "hole_density_of_states_mass_mₑ": 33, "effective_density_of_valence_states_at_300_K_per_cm3": 4.7e+21, "valence_top_at": "Γ", "distance_to_the_next_valence_band_eV": 0.0}, "structure": {"cell": {"a": 7.081, "b": 7.836, "c": 8.941, "beta": 92.61}, "sites": [["Na", "4e", 0.276, 0.0654, 0.3813], ["Pd", "2a", 0, 0, 0], ["N", "4e", 0.1444, 0.1029, 0.7206], ["N", "4e", 0.3141, 0.7182, 0.5682], ["O", "4e", 0.0519, 0.5221, 0.1779], ["O", "4e", 0.1484, 0.1462, 0.8619], ["O", "4e", 0.1755, 0.6977, 0.4693], ["O", "4e", 0.237, 0.1931, 0.6389], ["O", "4e", 0.3431, 0.6136, 0.6682], ["O", "4e", 0.4107, 0.6521, 0.0526]], "relaxed_in": "r²SCAN", "starting_structure": "a measured one from the Crystallography Open Database"}, "ground_state": {"method": "r²SCAN", "program": "dft", "energy_above_hull_meV_per_atom": 0, "magnetic_order": "none"}, "notes_on_the_results": {"notes": ["Electrons, whose edge lies at the zone-boundary point k = (0.5, 0, 0): 41.1 mₑ at 2° from a, 160 at 2° from the normal to the ab plane and 190 along b, with a harmonic mean of 83. Their density-of-states mass, with all bands and valleys, is 22.8 mₑ. At the edge's own wavevector, the next band lies 0.05 eV higher. Among the states within 0.1 eV of the edge, that vertical distance falls to zero.", "The valence band comes within 0.02 eV of its top at the zone-boundary point k = (0.5, 0, 0) too.", "Holes, whose edge lies at Γ: 72 mₑ along c, 150 along b and 290 normal to the bc plane, with a harmonic mean of 120. Their band comes within 0.02 eV of that edge at the zone-boundary point k = (0.5, 0, 0), where the gap counts as direct. Their density-of-states mass, with all bands and valleys, is 33.0 mₑ. At the edge's own wavevector, the next band lies 0.04 eV lower. Among the states within 0.1 eV of the edge, that vertical distance falls to zero.", "With spin–orbit coupling the valence top is at the zone-boundary point k = (0.5, 0.5, −0.5), so the holes' masses may differ from these.", "The gap of these bands, 2.19 eV, is well under HSE06's with spin–orbit coupling, 3.91, so their edges may be other states than the real ones, or have other shapes."], "on_the_method": {"known_error": "We have no test on bands as narrow as its electrons' and holes', whose masses depend strongly on the functional, and whose real carriers often hop as small polarons."}}, "run_times": {"this_property": ["r²SCAN single point with band energies, 4 runs (38 atoms, 24 k-points): from 13 s (bands at 37 k-points) to 52 s (bands at 320 k-points) on 16 vCPUs (AMD EPYC), summing to 2.2 min.", "r²SCAN single point with band energies (38 atoms, 24 k-points, bands at 1 k-point): 19 s on 4 vCPUs (AMD EPYC).", "BoltzTraP2, band interpolation and Boltzmann transport (38 atoms, 4 bands, 44 irreducible k-points): 2 s on 4 vCPUs (Intel Xeon).", "Together these used 37 vCPU-minutes."]}}